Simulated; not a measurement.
{"property": "XPS core-level shifts at a defect", "host": "In₀.₅Ga₀.₅As, with In and Ga in alternate (001) planes (the real alloy is mostly random)", "formula": "InGaAs2", "space_group": "P-4m2", "defect": "As on a site of Ga", "symbol": "As_Ga(0)", "charge": 0, "series": ["Core-level shifts of the host's atoms around native defects in In₀.₅Ga₀.₅As, with In and Ga in alternate (001) planes (the real alloy is mostly random)"], "method": "Every value is calculated by DFT, and not measured, in the plane-wave PAW program VASP 6.6.1. The cell has 216 sites, on a lattice from r²SCAN in our DFT code, with one mean-value k-point, a cutoff of 410 eV, a finer grid for the density than usual and the PAW files As_GW, Ga_GW and In. The Ga that gets a hole has Ga_d_GW instead, whose d shell is in the valence, both with the hole and without, but not in the relaxation or the table of atoms. The start is the lowest state of this charge in an earlier search of many sites, shapes and spins, in r²SCAN and HSE06. Its relaxation is in the meta-GGA r²SCAN, as a closed shell. That state's bonds, charges and core levels are used to choose at most three atoms, within 5.5 Å of the defect. On that structure, r²SCAN, the screened hybrid HSE06 and the GGA PBEsol give each one's binding energy as the difference of two total energies (ΔSCF), without and with a whole core hole. Its electron leaves the cell, the valence electrons relax, and the atoms and the other core electrons are held. The hole has no spin, and there is no spin–orbit coupling. Such an energy holds a constant of the PAW file, so only its shift is given, from a reference in the same supercell. Our own code aligns each cell with the perfect one by its far atoms' core levels, and takes out the potential of a charged defect's images, as Kumagai and Oba's point charges (Phys. Rev. B 89, 195205) in the crystal's calculated static permittivity. Bader charges are from critic2, with the smooth valence density summed in the whole density's basins, so they can differ from all-electron ones. The warm-ups start from neutral atoms' density, which in a charged cell draws a harmless warning from VASP's mixer (BRMIX).", "definitions": "A positive shift is to a higher binding energy. It's that between two peaks of one sample, with one Fermi level, in the limit of few defects. A defect that moves the Fermi level also moves all the peaks together, which isn't counted. A charged defect's own potential is counted, with no screening by free carriers or by a nearby defect of the other sign. The initial-state part is from the Kohn–Sham core level in the ground state, and the screening part is the rest, which is negative where the electrons screen the hole better than at the reference. The final state is the one that an SCF with a closed shell reached, and there are no satellites, widths or intensities. Few atoms lie beside a dilute defect, so a shift doesn't show that its peak could be seen. A small v is a vacancy.", "lab_check": "This method missed its lab check, whose mark was a mean miss of 25%. On 36 shifts of a host's atom with one or two known bonds changed, r²SCAN's mean miss was 0.63 eV, or 56% of the measured shifts' mean size (59% in HSE06 and 52% in PBEsol). Of the 34 that were measured at 0.3 eV or more, it gave 33 the right sign and 1 almost no shift, but it gave the smaller shift of Si–H in silicon the wrong sign. All are lines of O, C, Si, Ge or As, so no metal's line was checked, and none was measured at a lone defect in a bulk crystal. They are of the same bond at a surface, at an interface or in a film, where its strain, screening and charge differ. Our shift was too large in 13 of the 14 where our defect was charged (mostly O–H), and too small in 15 of the 22 where it was neutral. On 6 shifts between two forms of a guest, mostly in heavily doped or implanted samples, r²SCAN's mean miss was 2.55 eV (89%), with every sign right. Most of that miss is from two shifts in SiO₂ between forms of opposite charge, which it made about 2.5 times too large.", "known_error": "In our tests in r²SCAN, a cell about twice as large moved 35 shifts at 16 charged defects by a mean 0.02 eV (1.5% of their mean size) and at most 0.08, and 12 shifts at 6 neutral ones by a mean 0.04 eV (6%) and at most 0.15, at a deep defect in silicon. A cutoff of 600 eV with harder PAW files for the light elements moved 20 shifts by a mean 0.01 eV (0.7%). Like atoms' core levels in the perfect cells differ by up to 0.04 eV, and mostly by under 0.01, so a shift of under 0.1 eV means little. Searching 47 defects again, with three times the random moves, found a state that was over 0.1 eV lower at 5 of their 154 stable charges (3%), all in oxides.", "notes": ["With one k-point, atoms that should be alike beside a deep defect in silicon can differ in their places and shifts, and the most shifted of them is the one given. This host's narrow gap probably gives it the same error.", "This PAW file for As freezes the shallow 3d shell that holds the hole, which can put its shifts off, above all beside O or F. "], "lines": [{"line": "As 3d", "atom": "As1", "which": "part of the defect itself, on no site of As's own or sharing one", "neighbours_in_r²SCAN": "4 As at 2.58 to 2.63 Å", "Bader_charge_in_r²SCAN_e": 0.25, "against": "the line of As in the perfect crystal", "note": "With the hole the far atoms feel only part of the charge that they do of a hole in the perfect crystal (63% in PBEsol). So some charge may have fallen towards that hole, or another final state may lie close by, and this shift is less sure.", "shift_eV": {"r²SCAN": 1.1, "HSE06": 1.15, "PBEsol": 0.96}, "agreement_between_methods": "The three methods agree on the sign. They span 0.19 eV, or 18% of their mean size.", "parts_in_r²SCAN_eV": {"initial_state": 1.2, "screening": -0.1}, "alignment_and_images_included_in_r²SCAN_eV": 0.01, "reference_sites_in_r²SCAN": [{"neighbours": "2 Ga at 2.48 Å and 2 In at 2.63 Å", "Bader_charge_e": -0.69}]}, {"line": "Ga 2p", "atom": "Ga16", "which": "of the Ga at and around the defect, the one with the largest initial-state shift, which is on or near a site of its own, 4.3 Å from the nearest part of the defect", "neighbours_in_r²SCAN": "4 As at 2.44 to 2.48 Å", "Bader_charge_in_r²SCAN_e": 0.67, "against": "the line of Ga in the perfect crystal", "shift_eV": {"r²SCAN": -0.1, "HSE06": -0.1, "PBEsol": -0.08}, "agreement_between_methods": "The three methods agree that it's within 0.1 eV of zero. They span 0.02 eV.", "parts_in_r²SCAN_eV": {"initial_state": -0.03, "screening": -0.07}, "alignment_and_images_included_in_r²SCAN_eV": 0.01, "reference_sites_in_r²SCAN": [{"neighbours": "4 As at 2.48 Å", "Bader_charge_e": 0.68}]}], "structure_in_r²SCAN": {"shape": "One As lies on a 4-fold site of Ga, with 4 As at 2.58 to 2.63 Å.", "largest_force_eV_per_Å": 0.03, "triplet_above_the_closed_shell_at_this_structure_and_k_point_eV": 0.79, "primitive_cell_Å": ["4.1530 0.0000 0.0000", "0.0000 4.1530 0.0000", "0.0000 0.0000 5.9224"], "supercell_matrix": [[3, -3, 0], [3, 3, 0], [0, 0, 3]], "nearest_image_Å": 17.6}, "run_times": ["r²SCAN relaxation in VASP, with core levels and a triplet's single point (216 atoms): 1,260 s on 16 vCPUs (AMD EPYC).", "r²SCAN relaxation of the perfect cell in VASP, with core levels (216 atoms): 1,506 s on 16 vCPUs (AMD EPYC).", "r²SCAN single point in VASP, and its Bader charges in critic2, 2 runs (216 atoms): 641 to 931 s each on 16 vCPUs (AMD EPYC, Intel Xeon).", "r²SCAN single points without a core hole and with each, in VASP, from a semilocal warm-up, 4 runs (216 atoms): 770 to 1,481 s each on 16 vCPUs (AMD EPYC, Intel Xeon).", "HSE06 single point without a core hole, in VASP, from a semilocal warm-up, 4 runs (216 atoms): 2,546 to 3,449 s each on 16 vCPUs (AMD EPYC).", "HSE06 single point with a core hole, in VASP, from a semilocal warm-up, 4 runs (216 atoms): 2,439 to 3,336 s each on 16 vCPUs (AMD EPYC).", "PBEsol single points without a core hole and with each, in VASP, from a semilocal warm-up, 4 runs (216 atoms): 380 to 1,661 s each on 16 vCPUs (AMD EPYC).", "PBEsol single point without a core hole, in VASP, from a semilocal warm-up (216 atoms): 262 s on 16 vCPUs (AMD EPYC)."]}